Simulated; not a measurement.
{"formula": "Hf5TiC5", "space_group": "C2/m", "property": "optical response and colour of a metal", "method": {"name": "r²SCAN", "program": "dft", "known_error": "In our tests on 21 metals, its reflectance near 633 nm missed the measured one by 4 percentage points in the median, but by 19 to 28 in copper, TiN and AuAl₂, and in an earlier test by 38 in VN."}, "notes": ["The spectrum is that of independent particles, without local fields or spin–orbit coupling. The free electrons' damping isn't calculated, but taken as 0.1 eV. The transitions between bands are smeared by 0.1 eV, and their lifetimes, which would smooth peaks and dips, are left out.", "A reflectance is a flat surface's at normal incidence, and the colour is that of its mirror reflection in daylight. They and ε are means over polarisations. The film is free-standing and has that mean ε, and the sunlight is AM1.5G. The sphere is far smaller than the wavelength, and a value for a range is a mean over photon energy.", "The lowest plasmon is taken as the first energy at which ε₁ rises through zero with an ε₂ under 2, or under 5 if that zero is sharp. The strongest peak of energy loss can lie far higher. Over 8 eV ε₁ often grazes zero, so the plasmon can be many eV wide, and another zero could have counted. Its energy hasn't been tested against measurement."], "structure": {"cell": {"a": 10.235, "b": 4.585, "c": 6.514, "beta": 108.53}, "sites": [["Hf", "2a", 0, 0, 0], ["Hf", "4i", 0.3264, 0, 0.1735], ["Hf", "4i", 0.3308, 0, 0.6552], ["Ti", "2c", 0, 0, 0.5], ["C", "2d", 0, 0.5, 0.5], ["C", "4i", 0.1652, 0, 0.3343], ["C", "4i", 0.1645, 0, 0.8311]], "relaxed_in": "r²SCAN", "starting_structure": "a calculated one from the Alexandria database"}, "values": {"unscreened_plasma_energy_of_free_electrons_eV": 3.36, "least_unscreened_plasma_energy_over_polarisations_eV": 3.02, "polarisation_of_plasmon_and_onset": "in the direction in which the crystal conducts best", "lowest_plasmon_eV": 21.22, "interband_onset_eV": null, "reflectance_percent": {"450 nm": 44, "550 nm": 47, "633 nm": 51, "650 nm": 50}, "permittivity_at_633_nm": {"ε1": 5.3, "ε2": 21}, "interband_ε2": {"0.5 eV": 32, "0.75 eV": 19, "1 eV": 17, "1.25 eV": 19, "1.5 eV": 20, "2 eV": 21, "3 eV": 11, "5 eV": 8.0}, "colour_CIELAB": {"L*": 75, "a*": 3, "b*": 5, "C*": 6}, "sunlight_absorbed_by_an_opaque_piece_percent": 51, "daylight_through_a_10_nm_film_percent": 27, "width_of_hyperbolic_range_eV": 0.0, "absorption_of_a_small_sphere_in_water_um2_per_um3": {"400 to 700 nm": 16, "700 to 1350 nm": 5.4}, "mean_interband_ε2_from_800_to_2500_nm": 20}, "ground_state": {"method": "r²SCAN", "program": "dft", "energy_above_hull_meV_per_atom": 94, "magnetic_order": "none"}, "notes_on_the_results": {"notes": ["The free electrons' plasma energy is 3.36 eV (3.8 at 10° from a, 3.2 along b and 3.0 at 29° from c). The plasmon is given for light polarised in the direction in which the crystal conducts best. That polarisation's ε₁ first rises through zero at 1.09 eV, but with an ε₂ of 18 that is too damped to count as a plasmon. The lowest zero that is sharp, or has little loss, is the plasmon at 21.22 eV.", "For light polarised in the direction in which the crystal conducts best, the ε₂ of the transitions between bands is already over 1 at 0.3 eV, the lowest energy that is looked at, so no onset is given. A clear window, in which it stays under 1 just above the plasmon, is looked for only where the plasmon lies under 5 eV.", "At 633 nm, depending on the polarisation, the reflectance runs from 46 to 54%, a contrast of 8 points.", "The absorption of a small sphere of it in water has no strong, clear peak between 0.5 and 5 eV, but rises to 46 μm² per μm³ by 5 eV. The sphere's plasmon needs ε₁ near −3.5 and a small ε₂.", "From 6.89 eV to 7.84 eV, ε₁ is negative for one polarisation and positive for another, and that is the widest of several such stretches. But to count as hyperbolic it has to be larger in size than ε₂ in both, and no such range is 0.05 eV wide. Within that stretch it comes nearest at 7.08 eV, where ε is −0.58 + 6.9i at 17° from a and 0.89 + 7.8i along b."]}, "run_times": {"this_property": ["r²SCAN single point with independent-particle optics (11 atoms, 450 k-points, 76 empty bands, k·p interpolation between the k-points): 32 min on 4 vCPUs (Intel Xeon 6975P-C)."]}}